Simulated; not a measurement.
{"formula": "SbP2", "space_group": "C2/m", "property": "band gap", "method": {"name": "HSE06, without phonons or spin–orbit coupling, but for the values that name the coupling", "program": "dft", "known_error": "In our tests HSE06 closed several narrow gaps, of up to 0.3 eV, and an optical one of 0.75 eV. A zero can also be false where the real crystal has a lower symmetry."}, "values": {"band_gap_eV": 0.0, "band_gap_with_spin_orbit_eV": 0.0}, "structure": {"cell": {"a": 11.776, "b": 3.213, "c": 8.485, "beta": 112.56}, "sites": [["Sb", "4i", 0.073, 0, 0.1794], ["P", "4i", 0.1273, 0, 0.7612], ["P", "4i", 0.3982, 0, 0.4261]], "relaxed_in": "r²SCAN+rVV10", "starting_structure": "a calculated one from the Alexandria database"}, "ground_state": {"method": "r²SCAN+rVV10", "program": "dft", "energy_above_hull_meV_per_atom": 53, "band_gap_eV": 0.0, "band_gap_with_spin_orbit_eV": 0.0, "magnetic_order": "none"}, "notes_on_the_results": {"notes": ["When HSE06 is made self-consistent with spin–orbit coupling, there is still no gap."]}, "run_times": {"this_property": ["HSE06 single point with band energies (6 atoms, 108 k-points, bands at 6 k-points): 12 s on 16 vCPUs (AMD EPYC).", "r²SCAN+SOC single point with band energies (6 atoms, 180 k-points, with a search for the band edges over many further k-points): 9 s on 16 vCPUs (AMD EPYC).", "HSE06+SOC single point with band energies (6 atoms, 108 k-points, bands at 4 k-points): 82 s on 16 vCPUs (AMD EPYC).", "r²SCAN single point (6 atoms, 81 k-points): 6 s on 4 vCPUs (AMD EPYC).", "r²SCAN single point (6 atoms, 735 k-points): 7 s on 16 vCPUs (AMD EPYC).", "r²SCAN single point with band energies (6 atoms, 288 k-points, bands at 424 k-points): 10 s on 16 vCPUs (AMD EPYC).", "Together these used 32 vCPU-minutes."]}}